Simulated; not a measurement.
{"formula": "La3AlO6", "space_group": "Cmc2_1", "property": "point defect", "of": {"defect": "Al on La's site", "site": ["La", "8b", 0.1929, 0.3924, 0.0357]}, "method": {"name": "r²SCAN supercell at one k-point, searched from several starting structures in PBEsol, corrected for its size, and set against HSE06's band edges", "program": "VASP 6.6.1, with our DFT code for the band edges and the permittivity, and pydefect 0.10.1 for the correction", "known_error": "This sort of defect wasn't checked systematically, but donors' levels deeper than 0.1 eV were 0.4 eV from measured ones on average, and anion vacancies' 0.6 eV; formation energies were 0.5 eV off for Schottky and Frenkel pairs, nearly all in halides, and a like calculation of neutral oxygen vacancies was 0.8 eV off."}, "notes": ["The remaining notes are on the crystal's structure and ground state.", "The gap in r²SCAN is typically 20 to 30% too narrow, by our tests."], "caution": "Some of these results are doubtful; see the notes after them.", "structure": {"cell": {"a": 9.367, "b": 11.782, "c": 5.637}, "sites": [["La", "4a", 0, 0.1062, 0], ["La", "8b", 0.1929, 0.3924, 0.0357], ["Al", "4a", 0, 0.307, 0.5763], ["O", "4a", 0, 0.2875, 0.2642], ["O", "4a", 0, 0.4487, 0.6876], ["O", "8b", 0.147, 0.2418, 0.726], ["O", "8b", 0.159, 0.0107, 0.2715]], "relaxed_in": "r²SCAN", "starting_structure": "a calculated one from the Materials Project"}, "values": {"host_band_gap_eV": 5.8, "stable_charges": [2, 0, -1, -2], "transition_levels": [{"charges": "+2/0", "above_valence_band_eV": 1.34, "below_conduction_band_eV": 4.46}, {"charges": "0/-1", "above_valence_band_eV": 4.76, "below_conduction_band_eV": 1.04}, {"charges": "-1/-2", "above_valence_band_eV": 4.92, "below_conduction_band_eV": 0.88}], "formation_energy_with_fermi_level_at_valence_band_top_eV": {"+2": -0.08, "+1": 1.38, "0": 2.61, "-1": 7.36, "-2": 12.28}, "formation_energy_with_fermi_level_in_mid_gap_eV": 2.61, "growth_for_these_energies": {"favours_the_defect": "most", "chemical_potentials_from_elements_at_0_K_eV": {"Al": -0.43, "La": -0.76}, "in_equilibrium_with": ["the phases into which the crystal would decompose, in its place", "solid La₂O₃ from the Materials Project", "solid LaAlO₃ from the Materials Project"]}, "unpaired_electrons": {"+2": 0, "0": 0, "-1": 1, "-2": 0}, "capture_of_a_carrier": {"charge_before": 2, "captures": "electron", "zero_phonon_line_eV": 4.34, "relaxation_energy_eV": 3.54, "mean_phonon_energy_meV": 59, "huang_rhys_factor": 59.6, "classical_barrier_to_nonradiative_capture_eV": 0.04, "emission_peak_if_radiative_eV": null, "emission_width_at_300_K_eV": null}}, "ground_state": {"method": "r²SCAN", "program": "our DFT code", "energy_above_hull_meV_per_atom": 23, "magnetic_order": "none"}, "notes_on_the_results": {"notes": ["Charges from +2 to −2 were calculated, in a supercell of 80 atoms whose images lie 10.9 Å apart. There, at one mean-value k-point, away from Γ, VASP relaxed 19 defect structures with PBEsol, and then, with r²SCAN, the best at each charge that the defect held. A relaxation stops, often at its first step in the second functional, once it is predicted to gain under 4 meV more in the first or 8 meV in the second, and that gain is counted. One that runs out of steps may have up to 50 meV left. The size correction (after Kumagai and Oba) uses a static permittivity of 16.1 to 18.8 by axis. Of two sites it is on the one that is lowest at a charge of 0, by 0.71 eV in PBEsol. Its other charges were started only there, and on another site its levels may differ.", "Aligned by the mean electrostatic potential, HSE06's valence-band top lies 0.68 eV below r²SCAN's, and its conduction-band bottom 0.38 eV above r²SCAN's, whose gap is 4.73 eV with the supercell's settings. Unless it is said below, a deep level stays put while those edges move, so its depth changes by that edge's shift.", "The level (+2/0) takes more than one electron at once (negative U), and there the charge +1 lies 0.12 eV higher.", "At a charge of 0, it has 5 O at 1.83 to 2.06 Å, where La had 7 O at 2.33 to 2.75 Å (of which 2 O are now 3.44 to 3.68 Å away), and lies 0.6 Å off the site, and one O atom has moved 0.7 Å towards the defect's site. At a charge of −1, with one unpaired electron and 40% of the atoms' spin on one Al, it has 3 O at 1.80 to 1.83 Å, where La had 7 O at 2.33 to 2.75 Å (of which 4 O are now 2.95 to 3.69 Å away), and lies 0.7 Å off the site. At a charge of +2, it has 5 O at 1.76 to 2.50 Å, where La had 7 O at 2.33 to 2.75 Å (of which 2 O are now 3.45 to 3.73 Å away), and lies 0.8 Å off the site, and one O atom has moved 1.3 Å towards the defect's site, and two O have formed a bond of 1.50 Å. At a charge of −2, it has 3 O at 1.86 to 1.92 Å, where La had 7 O at 2.33 to 2.75 Å (of which 4 O are now 3.15 to 3.72 Å away), and lies 0.6 Å off the site, and one O atom has moved 0.9 Å away from the defect's site.", "These energies put the crystal 23 meV per atom above its competing phases of other formulas, which is within the functional's error, so it is taken as level with them, which narrows the chemical potentials' range or fixes them.", "At a charge of +2 the defect can capture an electron from the conduction-band bottom, which frees 4.34 eV. The atoms then move, by 5.1 amu^½ Å in mass-weighted distance, and give 3.54 eV to phonons, so the emission peaks at 0.79 eV. Of that relaxation, 0.34 eV is the correction for the cell's size, mostly for the ions' polarisation beyond it. The motion and its forces are only those within the cell. By the forces that set off that motion, the phonons' mean energy is 59 meV, and so the Huang–Rhys factor is 60. That makes the band 1.08 eV wide at half its height in the cold, and 1.20 eV at 300 K. The two states' parabolas cross 0.04 eV up, which is the classical barrier to capture without light. Any error in HSE06's gap passes into these energies. This capture is at the level (+2/+1), 1.46 eV above the valence-band top and 4.34 eV below the conduction-band bottom. That isn't among the levels above, since the state at a charge of +1 misses being stable by 0.12 eV where it comes nearest. In that state, with one unpaired electron and 91% of the atoms' spin on two O, it has 5 O at 1.81 to 1.99 Å, where La had 7 O at 2.33 to 2.75 Å (of which 2 O are now 3.45 to 3.68 Å away), and lies 0.6 Å off the site. Stiff modes rule the phonons' mean energy, so the Huang–Rhys factor is a lower bound. By these energies so much of what the capture frees goes to phonons that it would hardly give light, so its peak and width are only for information. In our tests in GaN, this method's emission peaks were 0.15 to 0.9 eV too low.", "Much of the conduction-band bottom lies on La, whose 4f levels r²SCAN misplaces, so the defect's levels are less sure than usual.", "O₂ is taken as no richer than at 1000 K and 1 bar, and all else is at 0 K. With the Fermi level less than 0.04 eV above the valence-band top its energy is below zero, so it would form until it had pushed the Fermi level back.", "By this method, but for the move of the valence-band top to HSE06's, the last hole at a charge of +2 is bound hardly more deeply, if at all, than one that traps itself in the perfect crystal, which gains at least 0.56 eV with its self-interaction avoided. So it may belong or pass to the host, and that charge may not be stable. The charge −1 is stable by only 0.08 eV, which is within this method's error, so it may not be stable at all. An electron that might trap itself beside it wasn't sought. This Al has its usual valence at a charge of 0, so at −2 the last electrons may be trapped on the host's atoms beside it. This Al has no valence electron left to give once the defect's charge is 0, so at +2 the further holes are on the host's atoms. Only the nearest neighbours are listed, so longer bonds may be left out. HSE06 often makes so wide a gap too narrow, by a few tenths of an eV or, in the widest, by over 2 eV, so levels may lie further from one edge or both than is given, and one just inside the true gap may be missed. The edges' error also passes into the formation energies of charged states, and of those with a shallow or localised carrier."]}, "run_times": {"this_property": ["Our DFT code, r²SCAN single point (20 atoms, 32 k-points): 15 s on 4 vCPUs (AMD EPYC).", "Our DFT code, HSE06 single point (20 atoms, 16 k-points): 80 s on 16 vCPUs (AMD EPYC).", "Our DFT code, r²SCAN single point with band energies (20 atoms, 54 k-points, bands at 4 k-points): 22 s on 4 vCPUs (AMD EPYC).", "Our DFT code, r²SCAN DFPT Γ-point phonons, permittivity and Born charges with their ground state (20 atoms, 32 k-points, further k-points of its own for the field's response): 48 s on 16 vCPUs (AMD EPYC).", "pydefect, finite-size charge corrections, 20 runs: 2 to 3 s each on 4 vCPUs (AMD EPYC), summing to 42 s.", "Its runs, timed or not, include those on the perfect crystal, and any on an element, but not those behind its hull of competing phases."]}}